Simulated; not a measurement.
{"formula": "Mn2Pd3Ga", "space_group": "Cmmm", "property": "orbital make-up of the electronic states", "method": {"name": "r²SCAN, with Löwdin's projections of the states", "program": "our DFT code", "known_error": "In our tests on 61 crystals, our DFT code and VASP agreed within 0.05 eV on a centre and 1 point on a share nine times in ten, but another choice of orbitals often changes a share by 10 to 60% of itself, and typically moves a centre by 0.1 eV, or by 0.3 for an early metal's d and 0.7 for a metal's p."}, "notes": ["Our DFT code projects the states on free atoms' orbitals, made orthogonal by Löwdin's method, and our own script averages over energy, so counts and shares are approximate.", "A shell's centre is the mean energy of the middle 80% of its filled states, over all its element's atoms, and its marks are the means around their 10% and 90% points. Its count includes its share of the bonds, so a formally empty shell has one too.", "Energies are from the Fermi level, and states are counted down to −12 eV, or −17 for Ga 4s and Ga 4p. A shell may have gaps between its marks, so its centre is a mean and needn't be a level. Weight in a distant band can pull a mark far out, and the centre too.", "Densities of states are of both spins, and are converged to about 5%, except beside narrow peaks and in dips. Those at the Fermi level are averaged over about 0.1 eV, so beside a steep edge they take in its tail.", "The rest of the states lies in shells that aren't named, such as most elements' outer s, or in no orbital, as between the atoms. Most metals' empty p shells aren't projected on, so their neighbours' counts and shares take in part of that weight.", "The remaining notes are on the crystal's structure and ground state.", "r²SCAN can give a metal moments that are too large, or that the real one lacks, and can choose the wrong order.", "r²SCAN's large moments on Mn made several metals' volumes over 5% too large in our tests."], "caution": "The crystal's structure or ground state is in some doubt; see the notes after the results.", "structure": {"cell": {"a": 4.082, "b": 12.313, "c": 7.016}, "sites": [["Mn", "2a", 0, 0, 0], ["Mn", "2d", 0, 0, 0.5], ["Mn", "4i", 0, 0.3337, 0], ["Pd", "4l", 0, 0.5, 0.2533], ["Pd", "8n", 0, 0.1693, 0.2615], ["Ga", "4j", 0, 0.3387, 0.5]], "relaxed_in": "r²SCAN", "starting_structure": "a calculated one from the Alexandria database"}, "values": {"filled_shells": {"Mn 3d": {"electrons_per_atom": 5.4, "centre_eV": -3.53, "lower_mark_eV": -5.2, "upper_mark_eV": -1.8}, "Pd 4d": {"electrons_per_atom": 9.4, "centre_eV": -3.69, "lower_mark_eV": -5.4, "upper_mark_eV": -2.0}, "Ga 4s": {"electrons_per_atom": 1.2, "centre_eV": -7.29, "lower_mark_eV": -9.7, "upper_mark_eV": -1.8}, "Ga 4p": {"electrons_per_atom": 2.4, "centre_eV": -3.98, "lower_mark_eV": -7.2, "upper_mark_eV": -0.6}}, "states_at_the_fermi_level_per_eV_per_atom": 0.36, "mean_states_per_eV_per_atom_in_ranges_from_the_fermi_level": {"−1.5 to 0 eV": 0.32, "−0.3 to 0 eV": 0.33, "0 to 0.3 eV": 0.39, "0 to 1.5 eV": 0.56}, "shares_at_the_fermi_level_percent": {"Pd 4d": 26, "Mn 3d": 24, "Ga 4p": 22, "Ga 4s": 2, "the rest": 25}, "states_at_the_fermi_level_per_eV_per_atom_of_its_element": {"Mn 3d": 0.26, "Pd 4d": 0.19, "Ga 4s": 0.054, "Ga 4p": 0.49}}, "ground_state": {"method": "r²SCAN", "program": "our DFT code", "energy_above_hull_meV_per_atom": 26, "magnetic_order": "antiferromagnetic"}, "notes_on_the_results": {"notes": ["Within 1.5 eV of the Fermi level the density of states, per eV and atom and averaged over about 0.1 eV, is highest (0.74) at +1.20 eV. Within 1.5 eV of the Fermi level it is lowest (0.22) at −0.85 eV.", "The remaining notes are on the crystal's structure and ground state.", "The crystal's relaxation moved far from the starting structure."]}, "run_times": {"this_property": ["Our DFT code, r²SCAN single point with density of states (24 atoms, 135 k-points, 960-point k-mesh for the density of states, spin-polarised): 5.8 min on 16 vCPUs (Intel Xeon)."]}}